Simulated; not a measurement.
{"formula": "C4H4AgF4N2NbO", "space_group": "Cmce", "property": "band gap", "method": {"name": "HSE06, without phonons or spin–orbit coupling, but for the values that name the coupling", "program": "dft", "known_error": "In our tests on 25 oxides of early transition metals to which it gave 2 to 4 eV, HSE06 missed the measured gap, mostly an edge of absorption, by 0.4 eV on average, and was usually too wide."}, "notes": ["Coordinates of k are in the reciprocal axes of the conventional cell."], "structure": {"cell": {"a": 14.135, "b": 7.685, "c": 14.794}, "sites": [["Ag", "8f", 0, 0.2295, 0.0267], ["Nb", "8f", 0, 0.038, 0.7434], ["C", "16g", 0.1899, 0.2252, 0.4315], ["C", "16g", 0.2132, 0.2149, 0.0816], ["O", "8f", 0, 0.2326, 0.2191], ["N", "16g", 0.153, 0.2399, 0.013], ["H", "16g", 0.1414, 0.2043, 0.3761], ["H", "16g", 0.184, 0.1856, 0.1476], ["F", "8f", 0, 0.0449, 0.3801], ["F", "8f", 0, 0.0654, 0.8734], ["F", "16g", 0.135, 0.0086, 0.7444]], "relaxed_in": "r²SCAN+rVV10", "starting_structure": "a measured one from the Crystallography Open Database"}, "values": {"band_gap_eV": 2.77, "gap_type": "direct", "valence_top_at": "zone-boundary point k = (1, 0, 0)", "conduction_bottom_at": "zone-boundary point k = (1, 0, 0)", "least_direct_gap_eV": 2.77, "band_gap_with_spin_orbit_eV": 2.75}, "ground_state": {"method": "r²SCAN+rVV10", "program": "dft", "energy_above_hull_meV_per_atom": 202, "band_gap_eV": 1.5, "magnetic_order": "none"}, "notes_on_the_results": {"notes": ["The gap with spin–orbit coupling is HSE06's, less the 0.02 eV that the coupling takes from the gap in r²SCAN on this structure."]}, "run_times": {"this_property": ["HSE06 single point with band energies (68 atoms, 16 k-points, bands at 3 k-points): 73 s on 32 vCPUs (Intel Xeon).", "r²SCAN single point, 2 runs (68 atoms): 9 s (18 k-points) and 18 s (48 k-points) on 16 vCPUs (AMD EPYC).", "r²SCAN single point with band energies, 3 runs (68 atoms, 18 k-points): from 15 s (bands at 16 k-points) to 29 s (bands at 54 k-points) on 16 vCPUs (AMD EPYC), summing to 68 s.", "r²SCAN+SOC single point with band energies (68 atoms, 18 k-points, with a search for the band edges over many further k-points): 65 s on 16 vCPUs (Intel Xeon).", "Together these used 82 vCPU-minutes.", "Of these, the runs added for a study of the band edges with spin–orbit coupling (methods run: r²SCAN, r²SCAN+SOC) used 43 vCPU-minutes.", "A calculation may also rest on runs that weren't added for it."]}}